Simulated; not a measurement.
{"series": "SiH3Cl* → SiH2Cl* + H* on CoSi₂(111)", "what_changes": "the layer that covers the face", "about": "These values are gathered from the members' own records, and the series may have further members that aren't given here. A pair of members is compared in the methods that have both. The methods disagree on it if two put it in opposite orders, each by more than any stated margin, and it's otherwise too close to tell if one is within that margin. Signs are counted likewise. A percentage is null where the mean size is within the margin. Agreement between methods doesn't show that they're right.", "quantities": [{"quantity": "the top above the free molecule, in eV", "methods_and_checks": ["Plane-wave PAW DFT. rev-vdW-DF2 made the structures and vibrations, from starts that learned potentials proposed, and r²SCAN+rVV10, optB88-vdW and RPBE are single points on those structures. optB88-vdW is close kin to rev-vdW-DF2, so their agreement shows little. RPBE has no dispersion, so it binds large fragments too weakly, to the slab and to each other. A star marks what is adsorbed. Energies are electronic, with no zero-point energy unless they say so. PET-MAD ran with D3 dispersion. A covered cell keeps its whole layer, and no barrier to getting through that is counted. Against 15 barriers of small molecules on Ru, Rh, Ir and NiAl, derived from measurements (three are those of functionals that match molecular beams, one of them RPBE), the mean absolute error was 0.41 eV (46% of the mean size) in rev-vdW-DF2, 0.50 (55%) in r²SCAN+rVV10, 0.35 (39%) in optB88-vdW and 0.16 (18%) in RPBE. On average rev-vdW-DF2 put the 7 from the gas 0.56 eV (77%) too low, the 5 splittings on the surface 0.29 eV (31%) too low and the 3 recombinations 0.28 eV (22%) too high. In rev-vdW-DF2, 29 differences between them of over 0.2 eV (0.87 on average) were 58% off, and 86% had the right sign. So rev-vdW-DF2 missed our pass mark (0.2 eV and 25%, with differences under 50% off and 85% right in sign). RPBE met it. Trends between faces are barely tested. No measured case had a halogen, a precursor or a large ligand, or was on Mo or a silicide. That check is of clean faces. Among spectators only two values were checked, water's binding among O on Ru and CO's barrier to burning among O on Rh (with 0.44 of a layer, against the measured 0.5), and the mean absolute error was 0.18 eV (20% of the mean size) in rev-vdW-DF2, 0.33 (37%) in r²SCAN+rVV10, 0.18 (21%) in optB88-vdW and 0.27 (30%) in RPBE. These are too few for a pass."], "members": [{"member": "none", "rev-vdW-DF2": 0.04, "r²SCAN+rVV10": -0.06, "optB88-vdW": 0.02, "RPBE": 0.54}, {"member": "iPr-dad*, 1 in the cell, or 0.7 a nm² (iPr-dad is 1,4-diisopropyl-1,4-diazabutadiene, C8H16N2)", "note": "The saddle's mode hardly changes the reacting Si–H distance, so it's mainly another motion, such as a turn, a slide or an approach to the slab.", "rev-vdW-DF2": -0.05, "r²SCAN+rVV10": -0.16, "optB88-vdW": -0.07, "RPBE": 0.53}, {"member": "iPr-amd*, 2 in the cell, or 1.3 a nm² (iPr-amd is N,N'-diisopropylacetamidinate, C8H17N2)", "note": "Its own record lists doubts.", "rev-vdW-DF2": 0.19, "r²SCAN+rVV10": -0.02, "optB88-vdW": 0.25, "RPBE": 1.45}, {"member": "PF3*, 2 in the cell, or 1.8 a nm²", "note": "The saddle's mode hardly changes the reacting Si–H distance, so it's mainly another motion, such as a turn, a slide or an approach to the slab. Its own record lists doubts.", "rev-vdW-DF2": 0.23, "r²SCAN+rVV10": 0.11, "optB88-vdW": 0.21, "RPBE": 0.8}, {"member": "Me-amd*, 4 in the cell, or 2.7 a nm² (Me-amd is N,N'-dimethylacetamidinate, C4H9N2)", "note": "Its own record lists doubts. ", "r²SCAN+rVV10": -0.19, "optB88-vdW": -0.37, "RPBE": 0.64}, {"member": "(EtCp)*, 5 in the cell, or 3.4 a nm² (EtCp is ethylcyclopentadienyl, C7H9)", "note": "Its own record lists doubts. ", "r²SCAN+rVV10": 0.86, "optB88-vdW": 1.02, "RPBE": 2.16}, {"member": "CO*, 4 in the cell, or 3.6 a nm²", "rev-vdW-DF2": 0.45, "r²SCAN+rVV10": 0.4, "optB88-vdW": 0.44, "RPBE": 1.06}, {"member": "(Cp)*, 6 in the cell, or 4.0 a nm² (Cp is cyclopentadienyl, C5H5)", "note": "The saddle's mode hardly changes the reacting Si–H distance, so it's mainly another motion, such as a turn, a slide or an approach to the slab. Its own record lists doubts. ", "r²SCAN+rVV10": 0.3, "optB88-vdW": 0.2, "RPBE": 1.76}, {"member": "Co*, 6 in the cell, or 5.4 a nm²", "note": "Its own record lists doubts.", "rev-vdW-DF2": -2.34, "r²SCAN+rVV10": -2.4, "optB88-vdW": -2.21, "RPBE": -1.42}, {"member": "SiCl*, 6 in the cell, or 5.4 a nm²", "note": "Its own record lists doubts.", "rev-vdW-DF2": 0.25, "r²SCAN+rVV10": 0.19, "optB88-vdW": 0.25, "RPBE": 1.11}, {"member": "Cl*, 11 in the cell, or 9.9 a nm²", "note": "Its own record lists doubts. ", "r²SCAN+rVV10": 1.79, "optB88-vdW": 1.09, "RPBE": 2.31}, {"member": "Si*, 18 in the cell, or 16.1 a nm²", "rev-vdW-DF2": 0.31, "r²SCAN+rVV10": 0.25, "optB88-vdW": 0.32, "RPBE": 0.85}]}]}